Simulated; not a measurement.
{"formula": "RhAsP", "space_group": "P2_1/c", "property": "effective masses", "method": {"name": "r²SCAN without spin–orbit coupling or phonons, as the bare bands' conductivity masses, averaged over each edge's carriers at 300 K", "program": "The DFT code and BoltzTraP2 26.3.1", "known_error": "We have no test on the edges of a gap that may lie between d levels, whose masses depend strongly on the functional."}, "notes": ["A carrier's mass is the harmonic mean over directions.", "The distance to the next band is the least at one k-point, among the states within 0.1 eV of the edge.", "Coordinates of k are in the reciprocal axes of the conventional cell."], "caution": "Some of these results are doubtful; see the notes after them.", "structure": {"cell": {"a": 5.943, "b": 5.95, "c": 5.999, "beta": 112.81}, "sites": [["Rh", "4e", 0.2179, 0.0088, 0.208], ["As", "4e", 0.3407, 0.6222, 0.1376], ["P", "4e", 0.1587, 0.1281, 0.8199]], "relaxed_in": "r²SCAN", "starting_structure": "a calculated one, made by putting other elements into a structure from the Materials Project or the Crystallography Open Database and relaxing it with the learned potential PET-OMat"}, "values": {"electron_mass_mₑ": 1.6, "electron_masses_by_direction_mₑ": {"at 8° from [101]": 1.1, "at 7° from [10−1]": 2.0, "along b": 2.2}, "electron_density_of_states_mass_mₑ": 4.2, "effective_density_of_conduction_states_at_300_K_per_cm3": 2.2e+20, "conduction_bottom_at": "near k = (0.05, 0.03, 0.07)", "distance_to_the_next_conduction_band_eV": 0.0, "hole_mass_mₑ": 0.31, "hole_masses_by_direction_mₑ": {"along b": 0.23, "at 11° from [10−1]": 0.25, "at 12° from [101]": 0.67}, "hole_density_of_states_mass_mₑ": 0.89, "effective_density_of_valence_states_at_300_K_per_cm3": 2.1e+19, "valence_top_at": "near k = (0.41, 0.49, −0.55)", "distance_to_the_next_valence_band_eV": 0.0}, "ground_state": {"method": "r²SCAN", "program": "dft", "energy_above_hull_meV_per_atom": 0, "magnetic_order": "none"}, "notes_on_the_results": {"notes": ["HSE06 puts the conduction bottom near k = (0.13, 0.26, 0.19), so the electrons' masses may differ from these.", "The remaining notes are on the crystal's structure and ground state.", "At its size, the gap in r²SCAN is typically 20 to 40% too narrow, by our tests, and can be under half the real one."]}, "run_times": {"this_property": ["r²SCAN single point with band energies, 5 runs (12 atoms, 128 k-points): from 10 s (bands at 90 k-points) to 19 s (bands at 257 k-points) on 16 vCPUs (AMD EPYC), summing to 75 s.", "r²SCAN single point with band energies (12 atoms, 128 k-points, bands at 2 k-points): 11 s on 4 vCPUs (AMD EPYC).", "BoltzTraP2, band interpolation and Boltzmann transport (12 atoms, 4 bands, 582 irreducible k-points): 6 s on 4 vCPUs (AMD EPYC).", "Together these used 21 vCPU-minutes."]}}